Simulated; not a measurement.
{"formula": "MnRh5", "space_group": "P4/mmm", "property": "magnetocrystalline anisotropy and orbital moments", "method": {"name": "r²SCAN with spin–orbit coupling, in the projected form, by second variation, summed by tetrahedra", "program": "dft", "known_error": "On 20 ferromagnetic metals in our tests, given their measured structures and orders, it had the measured easy direction for 16 and the anisotropy constant within a factor of two for 10, but another order can reverse its sign. r²SCAN has no unique form for spins that can tilt. On 60 random magnets with small cells, in the DFT code but with smearing, older PAW data and coarser k-meshes, the spin–orbit part in its multicollinear form, which we trust less, differed from the projected form's by a median of 21%, and had the other sign for 6. In the projected form, second variation came within 10% of self-consistent runs for 56 of the 58 of those that had both."}, "notes": ["In the calculated order, spins are opposed in all of the Mn–Mn pairs at 2.70 Å and in none at 3.82 Å. The real crystal's pattern can be another.", "The anisotropy is for 0 K, and includes the dipolar energy. We haven't tested the orbital moments against measurements.", "An element's sites are numbered as they come in the structure.", "The remaining notes are on the crystal's structure and ground state.", "r²SCAN can give a metal moments that are too large, or that the real one lacks, and can choose the wrong order."], "caution": "The crystal's structure or ground state is in some doubt; see the notes after the results.", "values": {"anisotropy_constant_MJ_per_m3": -0.27, "anisotropy_energy_meV_per_magnetic_atom": -0.14, "easy_plane_at_right_angles_to": "c", "direction_is_clear_of_the_k_point_error": true, "orbital_moments_μB": {"spins along c": {"Mn": 0.019, "Rh2": -0.004}, "spins along a": {"Mn": 0.029, "Rh2": -0.001}}}, "structure": {"cell": {"a": 2.699, "c": 11.259}, "sites": [["Mn", "1a", 0, 0, 0], ["Rh", "1d", 0.5, 0.5, 0.5], ["Rh", "2g", 0, 0, 0.3322], ["Rh", "2h", 0.5, 0.5, 0.1633]], "relaxed_in": "r²SCAN", "starting_structure": "a calculated one from the Alexandria database"}, "ground_state": {"method": "r²SCAN", "program": "dft", "energy_above_hull_meV_per_atom": 32, "magnetic_order": "antiferromagnetic"}, "notes_on_the_results": {"notes": ["Spin–orbit coupling is added to the collinear state by second variation. In r²SCAN the spin moments within atomic spheres are Mn ±3.61, Rh2 ±0.07 μB.", "The spins lie in the plane at right angles to c. Along c they cost 0.138 meV per magnetic atom more, so K = −0.269 MJ/m³, to within about 0.029 from the k-points and how they are summed.", "In meV per magnetic atom, the energy along a less that along c is made of −0.191 from spin–orbit coupling in second variation with smearing, −0.020 from removing the smearing and +0.073 from the dipolar fields between the atoms (without a sample's shape). Half the change in each element's spin–orbit energy is Mn −0.100, Rh −0.060. That splits what two elements cause together equally between them, and would add up to the first part if second order were exact.", "Orbital moments are means over a site's atoms, projected on orthogonalised (Löwdin) atomic orbitals, in second variation, and positive where parallel to the atom's spin.", "The dipolar part is summed over the spin density of the run without spin–orbit coupling. It leaves out each atom's field on itself, taking an atom to be all the points that lie nearest to it.", "In its projected form, r²SCAN sees the spin density only along the direction that is being tested, so a tilt of the spins away from that direction has no exchange field.", "The finest k-mesh has 7,776 points. The directions' energies are summed on it by tetrahedra, which have no smearing but converge more slowly with the k-mesh. The density, the spin and orbital moments and the elements' shares have a Gaussian smearing of 0.1 eV. The PAW data and the cutoff, of 528 eV, are the defaults of the DFT code.", "The remaining notes are on the crystal's structure and ground state.", "Another structure of this formula, one from Alexandria in space group Cmmm, lies 13 meV per atom below the crystal."]}, "run_times": {"this_property": ["r²SCAN single point (12 atoms, 288 k-points, spin-polarised): 75 s on 4 vCPUs (Intel Xeon).", "NumPy and SciPy, dipolar sum over the spin density: 14 s on 4 vCPUs (Intel Xeon).", "r²SCAN single point with force-theorem magnetic anisotropy, continued from the converged state, 2 runs (12 atoms, 288 k-points, spin-polarised): 13 min (2,304-point k-mesh for the non-self-consistent bands) and 30 min (7,776-point k-mesh for the non-self-consistent bands) on 4 vCPUs (Intel Xeon).", "Together these used 3.0 vCPU-hours."]}}